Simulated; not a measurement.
{"formula": "C7H3KN2O6", "space_group": "C2/c", "property": "orbital make-up of the electronic states", "method": {"name": "r²SCAN+rVV10, with Löwdin's projections of the states", "program": "our DFT code", "known_error": "In our tests on 61 crystals, our DFT code and VASP agreed within 0.05 eV on a centre and 1 point on a share nine times in ten, but another choice of orbitals often changes a share by 10 to 60% of itself, and typically moves a centre by 0.1 eV, or by 0.3 for an early metal's d and 0.7 for a metal's p."}, "notes": ["Our DFT code projects the states on free atoms' orbitals, made orthogonal by Löwdin's method, and our own script averages over energy, so counts and shares are approximate.", "A shell's centre is the mean energy of the middle 80% of its filled states, over all its element's atoms, and its marks are the means around their 10% and 90% points. Its count includes its share of the bonds, so a formally empty shell has one too.", "What a shell has below the lowest energy that is counted, as in the 2s bands of N, O and F, is left out, so its count can be short.", "Energies are from the valence-band top, and states are counted down to −12 eV, or −17 for K 3p. A shell may have gaps between its marks, so its centre is a mean and needn't be a level. Weight in a distant band can pull a mark far out, and the centre too.", "The shares of the highest filled and the lowest empty state are means over any states that are degenerate with them. Those within 0.3 eV can differ, since a flatter band nearby can outweigh that state.", "The rest of the states lies in shells that aren't named, such as most elements' outer s, or in no orbital, as between the atoms. Most metals' empty p shells aren't projected on, so their neighbours' counts and shares take in part of that weight.", "The remaining notes are on the crystal's structure and ground state.", "The gap in r²SCAN+rVV10 is typically 20 to 30% too narrow, by our tests."], "caution": "The crystal's structure or ground state is in some doubt; see the notes after the results.", "values": {"filled_shells": {"K 3p": {"electrons_per_atom": 6.0, "centre_eV": -11.05, "lower_mark_eV": -11.2, "upper_mark_eV": -10.8}, "C 2p": {"electrons_per_atom": 2.5, "centre_eV": -4.97, "lower_mark_eV": -9.1, "upper_mark_eV": -1.4}, "O 2p": {"electrons_per_atom": 4.5, "centre_eV": -3.15, "lower_mark_eV": -8.1, "upper_mark_eV": -0.4}, "N 2p": {"electrons_per_atom": 1.8, "centre_eV": -7.98, "lower_mark_eV": -8.7, "upper_mark_eV": -6.8}, "H 1s": {"electrons_per_atom": 0.6, "centre_eV": -5.8, "lower_mark_eV": -8.6, "upper_mark_eV": -3.9}}, "shares_within_0.3_eV_of_the_valence_band_top_percent": {"O 2p": 96, "C 2p": 1, "the rest": 2}, "shares_within_0.3_eV_of_the_conduction_band_bottom_percent": {"O 2p": 40, "C 2p": 33, "N 2p": 24, "the rest": 3}, "shares_of_the_highest_filled_state_percent": {"O 2p": 97, "C 2p": 1, "the rest": 2}, "shares_of_the_lowest_empty_state_percent": {"O 2p": 39, "C 2p": 35, "N 2p": 22, "the rest": 3}}, "structure": {"cell": {"a": 9.814, "b": 17.765, "c": 7.04, "beta": 135.28}, "sites": [["K", "4e", 0, 0.0441, 0.25], ["C", "4e", 0, 0.6258, 0.25], ["C", "4e", 0, 0.7844, 0.25], ["C", "4e", 0, 0.8698, 0.25], ["C", "8f", 0.0584, 0.2549, 0.969], ["C", "8f", 0.061, 0.333, 0.9666], ["O", "8f", 0.0264, 0.0984, 0.9332], ["O", "8f", 0.1292, 0.4427, 0.1962], ["O", "8f", 0.2082, 0.3371, 0.4066], ["N", "8f", 0.137, 0.3739, 0.2058], ["H", "4e", 0, 0.5649, 0.25], ["H", "8f", 0.1038, 0.2246, 0.1397]], "relaxed_in": "r²SCAN+rVV10", "starting_structure": "a measured one from the Crystallography Open Database"}, "ground_state": {"method": "r²SCAN+rVV10", "program": "our DFT code", "energy_above_hull_meV_per_atom": 507, "magnetic_order": "none"}, "notes_on_the_results": {"notes": ["The highest energy at which K 3p holds most of the states is −10.88 eV, and the next band begins 0.10 eV above that.", "The remaining notes are on the crystal's structure and ground state.", "Its volume ends 7% smaller than in the measured structure from which it began."]}, "run_times": {"this_property": ["Our DFT code, r²SCAN+rVV10 single point with density of states (38 atoms, 4×4×4 k-mesh, 9×9×9 k-mesh for the density of states): 85 s on 16 vCPUs (AMD EPYC)."]}}